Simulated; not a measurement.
{"formula": "SrAl2SiO3N2", "space_group": "P2_12_12_1", "property": "effective masses", "method": {"name": "r²SCAN without spin–orbit coupling or phonons, as the bare bands' conductivity masses, averaged over each edge's carriers at 300 K", "program": "The DFT code and BoltzTraP2 26.3.1", "known_error": "We have no test on bands as narrow as its holes', whose masses depend strongly on the functional, and whose real carriers often hop as small polarons, while in our tests the electrons' masses of 12 semiconductors were 8% off HSE06's."}, "notes": ["A carrier's mass is the harmonic mean over directions.", "The distance to the next band is the least at one k-point, among the states within 0.1 eV of the edge.", "The remaining notes are on the crystal's structure and ground state.", "The gap in r²SCAN is typically 20 to 30% too narrow, by our tests."], "values": {"electron_mass_mₑ": 0.4, "electron_masses_by_direction_mₑ": {"along c": 0.38, "along b": 0.41, "along a": 0.42}, "electron_density_of_states_mass_mₑ": 0.4, "effective_density_of_conduction_states_at_300_K_per_cm3": 6.3e+18, "conduction_bottom_at": "Γ", "distance_to_the_next_conduction_band_eV": 1.3, "hole_mass_mₑ": 6.2, "hole_masses_by_direction_mₑ": {"along a": 3.0, "along b": 7.6, "along c": 43}, "hole_density_of_states_mass_mₑ": 6.4, "effective_density_of_valence_states_at_300_K_per_cm3": 4.1e+20, "valence_top_at": "Γ", "distance_to_the_next_valence_band_eV": 0.0}, "structure": {"cell": {"a": 4.934, "b": 8.066, "c": 11.311}, "sites": [["Sr", "4a", 0.0155, 0.0429, 0.164], ["Al", "4a", 0.0032, 0.1632, 0.8382], ["Al", "4a", 0.0143, 0.4715, 0.0427], ["Si", "4a", 0.0031, 0.2979, 0.5747], ["O", "4a", 0.0452, 0.3466, 0.9169], ["O", "4a", 0.1276, 0.2084, 0.6955], ["O", "4a", 0.1517, 0.3689, 0.1679], ["N", "4a", 0.169, 0.9804, 0.9044], ["N", "4a", 0.21, 0.6565, 0.9922]], "relaxed_in": "r²SCAN", "starting_structure": "a calculated one from the Materials Project"}, "ground_state": {"method": "r²SCAN", "program": "dft", "energy_above_hull_meV_per_atom": 3, "magnetic_order": "none"}, "run_times": {"this_property": ["r²SCAN single point with band energies, 6 runs (36 atoms, 24 k-points): from 19 s (bands at 30 k-points) to 68 s (bands at 320 k-points) on 16 vCPUs, summing to 4.2 min.", "r²SCAN single point with band energies (36 atoms, 24 k-points, bands at 1 k-point): 25 s on 4 vCPUs (AMD EPYC).", "BoltzTraP2, band interpolation and Boltzmann transport (36 atoms, 5 bands, 253 irreducible k-points): 8 s on 4 vCPUs (AMD EPYC).", "Together these used 69 vCPU-minutes."]}}